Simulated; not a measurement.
{"fragment": "MoCp2Cl2", "formula": "MoC10H10Cl2", "covered_by": "Si*, 20 in the cell, or 11.4 a nm²", "abbreviations": {"Cp": "cyclopentadienyl, C5H5"}, "face": "Mo(110)", "about": "Part of a network of reactions for the thermal atomic layer deposition of Mo on itself. The slab was cut from the crystal at rev-vdW-DF2's lattice (a = 3.149 Å), and is 6.7 Å thick, with its lowest 50% of atoms held. In rev-vdW-DF2's tests of this slab with Cl, CO and an adatom, a finer k-mesh than the energies' moved an energy of adsorption by up to 0.03 eV (1.5%), a wider cell (where the site was the same) by 0.02 eV (0.8%), and more held layers by 0.02 eV (0.9%), where the percentages are of those energies' mean size. ", "method": "Plane-wave PAW DFT in our DFT code. rev-vdW-DF2 made the structures and vibrations, from starts that learned potentials proposed, and r²SCAN+rVV10, optB88-vdW and RPBE are single points on those structures. optB88-vdW is close kin to rev-vdW-DF2, so their agreement shows little. RPBE has no dispersion, so it binds large fragments too weakly, to the slab and to each other. A star marks what is adsorbed. Energies are electronic, with no zero-point energy unless they say so. PET-MAD ran with D3 dispersion. The slab is Mo100, with its lowest 50 atoms held, in a cell of 1.75 nm² by 30 Å, with a dipole correction. Its k-mesh is 2×2 shifted for structures and 3×3 for energies, which are extrapolated from a Gaussian smearing of 0.2 eV. Each energy had a search for lower electronic states. rev-vdW-DF2's also tested for a magnet, and the other methods have spin only where it found one. In a bond or a structure the slab's atoms are marked (s) and the layer's (l), and z is from the slab's highest atom under the layer alone. Atoms count as bonded within 1.22 times the sum of their covalent radii plus 0.1 Å, and hollows of different stacking aren't told apart. Wavenumbers are with the slab held still, so by the reduced mass the stretch of a bond to one of its atoms is too low, by up to about half where that atom is much the lighter. The layer is held still too, so the stretch of a heavy atom's bond to one of its light atoms can be several times too low. The layer serves as the surface. Its atoms stay near their places in the lowest arrangement found in which all touch the slab, and none of the slab's moves by over about 1.8 Å. Each energy is taken against that layer alone. Whatever the equation names is added to the whole layer. Whether such a layer would form, or last at a process's temperature, isn't tested here.", "the_layer_alone_in_rev-vdW-DF2": {"copies_by_their_bonds": {"Si to 3 Mo": 12, "Si to 4 Mo": 8}, "contacts_of_bonding_length_between_copies": {"Si–Si": 28}}, "known_errors": ["Against 9 binding energies of H, O and small molecules on Ru, Rh and Ir, derived from measurements, the mean absolute error was 0.33 eV (29% of the mean size) in rev-vdW-DF2, 0.49 (43%) in r²SCAN+rVV10, 0.33 (29%) in optB88-vdW and 0.29 (25%) in RPBE. In rev-vdW-DF2, all of them were too strong. RPBE's error is mostly that of NH₃ and two alkanes, which it binds too weakly or not at all. In rev-vdW-DF2, 7 differences between them of over 0.2 eV (0.61 on average) were 25% off, and 100% had the right sign. So rev-vdW-DF2 missed our pass mark (0.2 eV and 25%, with differences under 50% off and 85% right in sign). Trends between faces are barely tested. No measured case had a halogen, a precursor or a large ligand, or was on Mo or a compound.", "In all 26 whole reactions that were checked against tabulated enthalpies (of metal halides, carbonyls and RuO₄), all four methods put the way from the gaseous precursor to the film too far uphill, by a mean 1.6 to 1.9 eV a molecule (47% to 57% of the mean size). Their spread doesn't show this error, and how it's shared among the steps is unknown.", "That check is of clean faces. Among spectators only two values were checked, water's binding among O on Ru and CO's barrier to burning among O on Rh (with 0.44 of a layer, against the measured 0.5), and the mean absolute error was 0.18 eV (20% of the mean size) in rev-vdW-DF2, 0.33 (37%) in r²SCAN+rVV10, 0.18 (21%) in optB88-vdW and 0.27 (30%) in RPBE. These are too few for a pass.", "A lower arrangement may exist. A fragment that is no step's reactant has seldom had such a start.", "Of 161 random states and tops on covered faces, a search twice as long from another seed found one lower by over 0.1 eV for 29 (18%), by 1.12 eV at most, and only a higher one for 25. It found one for 1 of the 2 that had none.", "In 14 random cases with no spin in the narrower cells, VASP's r²SCAN+rVV10 gave the saddles' heights over their two ends within 0.008 eV of this program's on average (1.0% of their mean size), and 0.04 eV at worst."], "search": "The learned potential PET-MAD relaxed 112 starts, and then 96 changes to the lowest. The starts brought the free molecule down onto the layer, so a lower form may lie behind a barrier. Another learned potential relaxed the lowest again, with more starts. DFT relaxed 4 of the proposed structures.", "reaction": "MoCp2Cl2(g) → MoCp2Cl2*", "its_energy_eV": {"covered": {"rev-vdW-DF2": -1.17, "r²SCAN+rVV10": -1.48, "optB88-vdW": -1.25, "RPBE": 0.15, "range": "1.63 eV, 161% of their mean size (0.31 eV without RPBE)", "signs": "differ, but only by RPBE's"}, "clean": {"rev-vdW-DF2": -3.28, "r²SCAN+rVV10": -3.61, "optB88-vdW": -3.09, "RPBE": -0.93}}, "rise_from_the_clean_face_eV": {"rev-vdW-DF2": 2.11, "r²SCAN+rVV10": 2.13, "optB88-vdW": 1.84, "RPBE": 1.07, "range": "1.06 eV, 59% of their mean size (0.29 eV without RPBE)", "signs": "agree"}, "in_rev-vdW-DF2": {"bonded": "Cl to 1 Si", "bonded_on_the_clean_face": "Mo to 1 Mo; C to 2 Mo (×2); C to 1 Mo (×3); H to 1 Mo; Cl to 2 Mo; Cl to 1 Mo", "bonds_to_the_slab_Å": {"Cl22–Si(l)": [2.28]}, "own_bonds_Å": {"Mo1–C2": 2.36, "Mo1–C4": 2.38, "C2–C4": 1.41, "Mo1–C6": 2.29, "C4–C6": 1.42, "Mo1–C8": 2.26, "C6–C8": 1.44, "Mo1–C10": 2.3, "C2–C10": 1.44, "C8–C10": 1.42, "Mo1–C12": 2.4, "Mo1–C14": 2.31, "C12–C14": 1.42, "Mo1–C16": 2.26, "C14–C16": 1.44, "Mo1–C18": 2.27, "C16–C18": 1.43, "Mo1–C20": 2.34, "C12–C20": 1.41, "C18–C20": 1.44, "Mo1–Cl22": 2.57, "Mo1–Cl23": 2.44}, "bader_charge_e": -0.02, "bader_charges_e": {"Mo1": 1.45, "C2": -0.12, "C4": -0.06, "C6": -0.13, "C8": -0.14, "C10": -0.11, "C12": -0.06, "C14": -0.13, "C16": -0.12, "C18": -0.15, "C20": -0.12, "Cl22": -0.63, "Cl23": -0.57}, "work_function_eV": {"the_layer_alone": 5.12, "with_it": 4.1}, "structure_Å": "Mo1 0.00 0.00 5.70; C2 1.40 -1.68 6.58; H3 1.13 -2.30 7.43; C4 2.14 -0.48 6.63; H5 2.48 0.02 7.53; C6 2.25 0.03 5.31; H7 2.72 0.97 5.03; C8 1.62 -0.89 4.40; H9 1.61 -0.83 3.31; C10 1.10 -1.95 5.20; H11 0.62 -2.84 4.80; C12 -2.16 0.34 6.70; H13 -2.30 1.07 7.49; C14 -1.72 -1.00 6.88; H15 -1.58 -1.51 7.83; C16 -1.60 -1.59 5.56; H17 -1.41 -2.63 5.35; C18 -1.89 -0.59 4.58; H19 -1.94 -0.73 3.50; C20 -2.23 0.60 5.31; H21 -2.48 1.57 4.87; Cl22 0.24 2.01 4.11; Cl23 0.35 1.85 7.26; Si(l) 0.31 1.63 1.87"}, "notes": ["MoCp2Cl2* is bound differently on the clean face (Mo to 1 Mo; C to 2 Mo (×2); C to 1 Mo (×3); H to 1 Mo; Cl to 2 Mo; Cl to 1 Mo), so the two faces' values are of unlike states."], "doubts": ["Some of these results are doubtful; see the notes after them."], "notes_on_the_results": {"doubts": ["MoCp2Cl2* moves an atom of the slab or the layer by 0.86 Å, so it doesn't simply lie on the face as that was cut.", "In rev-vdW-DF2 1 of 5 starts of MoCp2Cl2* on the clean face didn't stay as they were. The lowest of those became Mo(cyclo[CCHCHCHCH])CpCl* + Cl* + H*, 3.15 eV below the given state, which may be short-lived.", "On PET-MAD 28 of 64 starts of MoCp2Cl2* on the clean face broke up, so it may split as it lands. Its state is only the lowest that stayed whole."]}, "run_times": ["a search for a fragment's layers with the learned potential PET-MAD (137 atoms): 3,176 s on 16 vCPUs (AMD EPYC).", "anneals by molecular dynamics, and relaxations with a learned potential, and not DFT (120 atoms): 84 s on one shared H100.", "relaxations with a learned potential, and not DFT, 2 runs (120 to 143 atoms): 1 to 46 s each on one shared H100.", "rev-vdW-DF2 relaxation of a slab in our DFT code, 8 runs (120 to 143 atoms): 150 to 2,186 s each on 16 vCPUs (AMD EPYC, Intel Xeon).", "rev-vdW-DF2 single point on a slab in our DFT code, with a search for lower electronic states, 2 runs (120 atoms): 283 to 469 s each on 16 vCPUs (AMD EPYC, Intel Xeon).", "a search for a fragment's poses with the learned potential PET-MAD (143 atoms): 1,174 s on 16 vCPUs (AMD EPYC).", "a run of our DFT code that needed more memory, 3 runs (120 to 143 atoms): 286 to 2,309 s each on 16 vCPUs (AMD EPYC, Intel Xeon).", "rev-vdW-DF2 relaxation of a slab in our DFT code (143 atoms): 2,492 s on 32 vCPUs (Intel Xeon).", "rev-vdW-DF2 single point on a slab in our DFT code, with a search for lower electronic states, 2 runs (120 to 143 atoms): 368 to 638 s each on 32 vCPUs (AMD EPYC, Intel Xeon).", "r²SCAN+rVV10 single point on a slab in our DFT code, with a search for lower electronic states, 2 runs (120 to 143 atoms): 301 to 836 s each on 16 vCPUs (AMD EPYC, Intel Xeon).", "optB88-vdW single point on a slab in our DFT code, with a search for lower electronic states, 2 runs (120 to 143 atoms): 123 to 201 s each on 16 vCPUs (AMD EPYC, Intel Xeon).", "RPBE single point on a slab in our DFT code, with a search for lower electronic states, 2 runs (120 to 143 atoms): 168 to 197 s each on 16 vCPUs (AMD EPYC, Intel Xeon).", "rev-vdW-DF2 force constants of an adsorbate by finite differences in our DFT code, 4 runs (143 atoms): 2,024 to 6,130 s each on 16 vCPUs (AMD EPYC, Intel Xeon)."]}